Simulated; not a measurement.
{"formula": "VFeRhZn", "space_group": "F-43m", "property": "orbital make-up of the electronic states", "method": {"name": "r²SCAN, with Löwdin's projections of the states", "program": "our DFT code", "known_error": "In our tests on 61 crystals, our DFT code and VASP agreed within 0.05 eV on a centre and 1 point on a share nine times in ten, but another choice of orbitals often changes a share by 10 to 60% of itself, and typically moves a centre by 0.1 eV, or by 0.3 for an early metal's d and 0.7 for a metal's p."}, "notes": ["Our DFT code projects the states on free atoms' orbitals, made orthogonal by Löwdin's method, and our own script averages over energy, so counts and shares are approximate.", "A shell's centre is the mean energy of the middle 80% of its filled states, over all its element's atoms, and its marks are the means around their 10% and 90% points. Its count includes its share of the bonds, so a formally empty shell has one too.", "In our tests against measurement (in arXiv:1505.05245 and arXiv:2007.11150), r²SCAN put the d states of Zn and Cd 1.6 to 3.2 eV too high.", "Energies are from the Fermi level, and states are counted down to −12 eV, or −17 for V 3d and Zn 3d. A shell may have gaps between its marks, so its centre is a mean and needn't be a level. Weight in a distant band can pull a mark far out, and the centre too.", "Densities of states are of both spins, and are converged to about 5%, except beside narrow peaks and in dips. Those at the Fermi level are averaged over about 0.1 eV, so beside a steep edge they take in its tail.", "The rest of the states lies in shells that aren't named, such as most elements' outer s, or in no orbital, as between the atoms. Most metals' empty p shells aren't projected on, so their neighbours' counts and shares take in part of that weight.", "The remaining notes are on the crystal's structure and ground state.", "r²SCAN puts the magnetic metals Cr, Fe and Co too low in energy beside many of their compounds, so one that has been made can seem unstable, most of all where that element is among its competing phases.", "r²SCAN can give a metal moments that are too large, or that the real one lacks, and can choose the wrong order."], "caution": "The crystal's structure or ground state is in some doubt; see the notes after the results.", "structure": {"cell": {"a": 5.893}, "sites": [["V", "4a", 0, 0, 0], ["Fe", "4c", 0.25, 0.25, 0.25], ["Rh", "4d", 0.75, 0.75, 0.75], ["Zn", "4b", 0.5, 0.5, 0.5]], "relaxed_in": "r²SCAN", "starting_structure": "a calculated one from the Open Quantum Materials Database"}, "values": {"filled_shells": {"V 3d": {"electrons_per_atom": 3.9, "centre_eV": -2.08, "lower_mark_eV": -4.6, "upper_mark_eV": -0.4}, "Fe 3d": {"electrons_per_atom": 6.9, "centre_eV": -2.16, "lower_mark_eV": -4.1, "upper_mark_eV": -0.4}, "Rh 4d": {"electrons_per_atom": 8.4, "centre_eV": -3.2, "lower_mark_eV": -5.3, "upper_mark_eV": -1.4}, "Zn 3d": {"electrons_per_atom": 9.9, "centre_eV": -7.21, "lower_mark_eV": -7.4, "upper_mark_eV": -6.4}}, "states_at_the_fermi_level_per_eV_per_atom": 0.52, "mean_states_per_eV_per_atom_in_ranges_from_the_fermi_level": {"−1.5 to 0 eV": 0.93, "−0.3 to 0 eV": 0.91, "0 to 0.3 eV": 0.48, "0 to 1.5 eV": 0.91}, "shares_at_the_fermi_level_percent": {"Fe 3d": 45, "V 3d": 22, "Rh 4d": 17, "Zn 3d": 1, "the rest": 16}, "states_at_the_fermi_level_per_eV_per_atom_of_its_element": {"V 3d": 0.45, "Fe 3d": 0.92, "Rh 4d": 0.35, "Zn 3d": 0.015}}, "ground_state": {"method": "r²SCAN", "program": "our DFT code", "energy_above_hull_meV_per_atom": 116, "magnetic_order": "antiferromagnetic"}, "notes_on_the_results": {"notes": ["Within 1.5 eV of the Fermi level the density of states, per eV and atom and averaged over about 0.1 eV, is highest (1.93) at +1.40 eV. Within 1.5 eV of the Fermi level it is lowest (0.40) at +0.10 eV.", "The remaining notes are on the crystal's structure and ground state.", "In its magnetic order, a distortion strains the crystal by up to 1.2%, which is averaged out in the structure that is given."]}, "run_times": {"this_property": ["Our DFT code, r²SCAN single point with density of states (16 atoms, 7×7×7 k-mesh, 13×13×13 k-mesh for the density of states, spin-polarised): 2.5 min on 16 vCPUs (AMD EPYC)."]}}